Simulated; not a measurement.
{"formula": "Sc5Zr5Sb6", "space_group": "Amm2", "property": "plasma frequency and Fermi velocity", "method": {"name": "r²SCAN", "program": "The DFT code and BoltzTraP2 26.3.1", "known_error": "In our tests on 28 metals, its plasma frequencies missed the measured ones by 13% in the median and were mostly too high, most of all in the magnets Fe and FeSn, at 1.7 and 2.6 times the measured."}, "notes": ["BoltzTraP2 interpolated the bands from 1708 irreducible k-points. The sums over the Fermi surface are at 300 K, without spin–orbit coupling. The plasma frequency is Drude's, unscreened. All electrons are taken to have one mean free path λ, which isn't calculated. Correlations that make electrons heavier are left out."], "values": {"plasma_frequency_eV": 2.85, "rms_fermi_velocity_1e5_m_per_s": 3.7, "resistivity_times_mean_free_path_1e-16_ohm_m2": 24.5, "lowest_plasma_frequency_eV": 2.14, "highest_plasma_frequency_eV": 3.8, "resistivity_times_mean_free_path_along_best_axis_1e-16_ohm_m2": 15.4, "resistivity_times_mean_free_path_along_worst_axis_1e-16_ohm_m2": 38.9}, "structure": {"cell": {"a": 5.824, "b": 14.729, "c": 8.512}, "sites": [["Sc", "2a", 0, 0, 0], ["Sc", "4d", 0, 0.128, 0.3868], ["Sc", "4e", 0.5, 0.129, 0.1311], ["Zr", "2b", 0.5, 0, 0.5207], ["Zr", "8f", 0.2504, 0.1662, 0.7576], ["Sb", "2a", 0, 0, 0.641], ["Sb", "2b", 0.5, 0, 0.8797], ["Sb", "4d", 0, 0.1907, 0.0678], ["Sb", "4e", 0.5, 0.1919, 0.449]], "relaxed_in": "r²SCAN", "starting_structure": "a calculated one from the Alexandria database"}, "ground_state": {"method": "r²SCAN", "program": "dft", "energy_above_hull_meV_per_atom": 0, "magnetic_order": "none"}, "notes_on_the_results": {"notes": ["The plasma frequency is 3.80 eV along a, 2.29 along b and 2.14 along c, with a root mean square of 2.85. On their own k-mesh, these sums have 0.52 states per eV and atom at the Fermi level.", "The resistivity times λ is 15.4 × 10⁻¹⁶ Ω m² along a, 31.7 along b and 38.9 along c, with a harmonic mean of 24.5."]}, "run_times": {"this_property": ["r²SCAN single point with band energies, 10 runs (16 atoms, 120 k-points): from 16 s (bands at 44 k-points) to 1.8 min (bands at 854 k-points) on 16 vCPUs (AMD EPYC), summing to 11 min.", "BoltzTraP2, band interpolation and Boltzmann transport, 5 runs (16 atoms, 8 bands): from 2 s (44 irreducible k-points) to 16 s (1,708 irreducible k-points) on 4 vCPUs (AMD EPYC), summing to 27 s.", "Together these used 3.0 vCPU-hours."]}}